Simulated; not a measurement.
{"formula": "Yb3Cu4Si4", "space_group": "Immm", "property": "orbital make-up of the electronic states", "method": {"name": "r²SCAN, with Löwdin's projections of the states", "program": "our DFT code", "known_error": "In our tests on 61 crystals, our DFT code and VASP agreed within 0.05 eV on a centre and 1 point on a share nine times in ten, but another choice of orbitals often changes a share by 10 to 60% of itself, and typically moves a centre by 0.1 eV, or by 0.3 for an early metal's d and 0.7 for a metal's p."}, "notes": ["Our DFT code projects the states on free atoms' orbitals, made orthogonal by Löwdin's method, and our own script averages over energy, so counts and shares are approximate.", "A shell's centre is the mean energy of the middle 80% of its filled states, over all its element's atoms, and its marks are the means around their 10% and 90% points. Its count includes its share of the bonds, so a formally empty shell has one too.", "Energies are from the Fermi level, and states are counted down to −12 eV, or −17 for Yb 5d and Si 3p. A shell may have gaps between its marks, so its centre is a mean and needn't be a level. Weight in a distant band can pull a mark far out, and the centre too.", "Densities of states are of both spins, and are converged to about 5%, except beside narrow peaks and in dips. Those at the Fermi level are averaged over about 0.1 eV, so beside a steep edge they take in its tail.", "The rest of the states lies in shells that aren't named, such as most elements' outer s, or in no orbital, as between the atoms. Most metals' empty p shells aren't projected on, so their neighbours' counts and shares take in part of that weight.", "The d shell of Yb is wide enough to take in part of the neighbours' states, so its weight in the filled states and at the Fermi level can be too high.", "These states are calculated without spin–orbit coupling, which would split Yb 4f.", "The remaining notes are on the crystal's structure and ground state.", "r²SCAN binds trivalent Yb too weakly, by about 0.6 eV for each Yb atom beyond its usual error, and divalent YbCl₂ by 0.4, in our tests against measurement. It also puts Yb's filled 4f levels too high, which narrows the gap of a compound of divalent Yb or closes it.", "r²SCAN can give a metal moments that are too large, or that the real one lacks, and can choose the wrong order."], "caution": "The crystal's structure or ground state is in some doubt; see the notes after the results.", "values": {"filled_shells": {"Yb 5d": {"electrons_per_atom": 2.3, "centre_eV": -3.54, "lower_mark_eV": -8.7, "upper_mark_eV": -0.5}, "Yb 4f": {"electrons_per_atom": 13.5, "centre_eV": -0.85, "lower_mark_eV": -1.3, "upper_mark_eV": -0.4}, "Cu 3d": {"electrons_per_atom": 9.7, "centre_eV": -3.34, "lower_mark_eV": -4.3, "upper_mark_eV": -2.2}, "Si 3p": {"electrons_per_atom": 3.1, "centre_eV": -2.78, "lower_mark_eV": -5.6, "upper_mark_eV": -0.6}}, "states_at_the_fermi_level_per_eV_per_atom": 1.28, "mean_states_per_eV_per_atom_in_ranges_from_the_fermi_level": {"−1.5 to 0 eV": 2.85, "−0.3 to 0 eV": 1.0, "0 to 0.3 eV": 0.66, "0 to 1.5 eV": 0.29}, "shares_at_the_fermi_level_percent": {"Yb 4f": 74, "Si 3p": 11, "Yb 5d": 9, "Cu 3d": 4, "the rest": 2}, "states_at_the_fermi_level_per_eV_per_atom_of_its_element": {"Yb 5d": 0.41, "Yb 4f": 3.45, "Cu 3d": 0.15, "Si 3p": 0.4}}, "structure": {"cell": {"a": 4.105, "b": 6.53, "c": 13.515}, "sites": [["Yb", "2a", 0, 0, 0], ["Yb", "4j", 0.5, 0, 0.3707], ["Cu", "8l", 0, 0.3096, 0.3303], ["Si", "4h", 0, 0.1819, 0.5], ["Si", "4i", 0, 0, 0.2173]], "relaxed_in": "r²SCAN", "starting_structure": "a calculated one from the Materials Project"}, "ground_state": {"method": "r²SCAN", "program": "our DFT code", "energy_above_hull_meV_per_atom": 22, "magnetic_order": "ferrimagnetic", "kind_of_order_is_decided_in_this_method": false}, "notes_on_the_results": {"notes": ["Within 1.5 eV of the Fermi level the density of states, per eV and atom and averaged over about 0.1 eV, is highest (8.22) at −0.95 eV. It stays above half of that from −1.08 to −0.78 eV. Within 1.5 eV of the Fermi level it is lowest (0.13) at +0.95 eV.", "The remaining notes are on the crystal's structure and ground state.", "The magnetic order is undecided, since the runs disagree on how the lowest states rank.", "Spin–orbit coupling takes the ground state's density of states at the Fermi level from 1.28 to 1.61 per eV per atom. So large a change may come from a sharp peak, and is then unreliable.", "Spin–orbit coupling takes the ground state's largest spin moment from 0.43 to 0.27 μB."]}, "run_times": {"this_property": ["Our DFT code, r²SCAN single point with density of states, with its SCF unconverged (22 atoms, 180 k-points, 1,210-point k-mesh for the density of states, spin-polarised): 7.2 min on 16 vCPUs (AMD EPYC).", "Our DFT code, r²SCAN single point with density of states (22 atoms, 180 k-points, 1,210-point k-mesh for the density of states, spin-polarised): 20 min on 32 vCPUs (AMD EPYC).", "Together these used 12 vCPU-hours."]}}